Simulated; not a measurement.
{"formula": "ZnCr2O4", "space_group": "Fd-3m", "property": "the elastic constants, and the bulk, shear and Young's moduli", "method": {"name": "small strains, starting from the crystal as relaxed in LDA", "program": "our DFT code", "run_in": "LDA", "as_run": ["Our DFT code strained the relaxed crystal, in LDA."], "in_general": "The cell is strained slightly along each independent direction, its atoms are relaxed, and the elastic constants are read from the stresses, in the ground state's own method and magnetic order. The moduli are Hill's means for a dense polycrystal at 0 K. They say how a perfect crystal gives at first, and nothing of when it yields or breaks. Our DFT code, VASP or ABINIT gives the forces and stresses, and our own scripts fit the constants to them. Outside our DFT code they also relax the atoms, and they correct VASP's stress for its cutoff."}, "notes": ["Our DFT code strained the relaxed crystal, in LDA."], "structure": {"origin_choice": 2, "cell": {"a": 8.163}, "sites": [["Zn", "8a", 0.125, 0.125, 0.125], ["Cr", "16d", 0.5, 0.5, 0.5], ["O", "32e", 0.2608, 0.2608, 0.2608]], "relaxed_in": "LDA", "starting_structure": "a measured one from the Crystallography Open Database"}, "values": {"bulk_modulus_in_GPa": 214, "shear_modulus_in_GPa": 55, "Young's_modulus_in_GPa": 153}, "notes_on_the_results": {"notes": ["Elastic constants in GPa (atoms relaxed under strains of about 1%, averaged over magnetic domains): C₁₁ = 284, C₁₂ = 179, C₄₄ = 57.3.", "A polycrystal, by Hill's mean: bulk modulus 214 GPa, shear modulus 55.4 GPa, Young's modulus 153 GPa, Poisson's ratio 0.38."]}, "run_times": {"this_calculation": ["Our DFT code, LDA relaxation in a fixed cell for the elastic constants, 5 runs (28 atoms, 64 k-points, spin-polarised): from 38 s (1 step) to 5.1 min (5 steps) on 16 vCPUs, summing to 12 min."]}}